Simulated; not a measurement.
{"formula": "NaLiGeBr4", "space_group": "Imma", "property": "effective masses", "method": {"name": "r²SCAN+rVV10 without spin–orbit coupling or phonons, as the bare bands' conductivity masses, averaged over each edge's carriers at 300 K", "program": "The DFT code and BoltzTraP2 26.3.1", "known_error": "In our tests against HSE06 with spin–orbit coupling, r²SCAN's mean masses were 8% off for the electrons of 12 semiconductors and 13% off for the holes of nine, which were mostly too light."}, "notes": ["A carrier's mass is the harmonic mean over directions.", "The distance to the next band is the least at one k-point, among the states within 0.1 eV of the edge.", "Coordinates of k are in the reciprocal axes of the conventional cell.", "The remaining notes are on the crystal's structure and ground state.", "The gap of a halide in r²SCAN+rVV10 is typically 25 to 35% too narrow, by our tests."], "values": {"electron_mass_mₑ": 0.57, "electron_masses_by_direction_mₑ": {"along b": 0.29, "along a": 0.92, "along c": 1.3}, "electron_density_of_states_mass_mₑ": 1.1, "effective_density_of_conduction_states_at_300_K_per_cm3": 2.8e+19, "conduction_bottom_at": "zone-boundary point k = (0.5, 0, 0.5)", "distance_to_the_next_conduction_band_eV": 0.68, "hole_mass_mₑ": 1.3, "hole_masses_by_direction_mₑ": {"along c": 0.61, "along a": 2.0, "along b": 3.8}, "hole_density_of_states_mass_mₑ": 1.7, "effective_density_of_valence_states_at_300_K_per_cm3": 5.6e+19, "valence_top_at": "zone-boundary point k = (0, 0, 1)", "distance_to_the_next_valence_band_eV": 0.11}, "structure": {"cell": {"a": 8.086, "b": 8.17, "c": 11.615}, "sites": [["Na", "4c", 0.25, 0.25, 0.25], ["Li", "4e", 0, 0.25, 0.6401], ["Ge", "4a", 0, 0, 0], ["Br", "8h", 0, 0.002, 0.2398], ["Br", "8i", 0.2442, 0.25, 0.9981]], "relaxed_in": "r²SCAN+rVV10", "starting_structure": "a calculated one from the Alexandria database"}, "ground_state": {"method": "r²SCAN+rVV10", "program": "dft", "energy_above_hull_meV_per_atom": 28, "magnetic_order": "none"}, "run_times": {"this_property": ["r²SCAN+rVV10 single point with band energies, 6 runs (14 atoms, 3×3×3 k-mesh): from 4 s (bands at 27 k-points) to 19 s (bands at 320 k-points) on 16 vCPUs, summing to 62 s.", "BoltzTraP2, band interpolation and Boltzmann transport (14 atoms, 4 bands, 599 irreducible k-points): 11 s on 4 vCPUs (AMD EPYC).", "Together these used 17 vCPU-minutes."]}}